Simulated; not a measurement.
{"formula": "Ba2Au6InSi", "space_group": "R-3m", "property": "relaxed structure and formation energy", "method": {"name": "r²SCAN", "program": "dft", "known_error": "On alloys and other crystals with few anions or none in our tests, it missed measured formation enthalpies by 0.05 eV per atom and volumes by 1.5% on average. Its competing phases and elements may have used any of our builds. Put on one zero, their energies agreed within 0.13 meV per atom in nine of ten, but about one magnetic run in fifty ended in another state."}, "notes": ["A learned potential took the relaxation's first steps, and DFT finished it. No distortion of lower symmetry was looked for, except any that an order of spins or orbitals brings, so the crystal may be unstable against one.", "The values with spin–orbit coupling rest on a further run, with no atom moved. All the others leave it out.", "The hull is built from a list of measured and predicted phases of these elements, in the same method. Most of those were relaxed by a learned potential and then loosely by DFT, which in a few left the potential's cell as it was.", "In our tests the cohesive energies of 22 transition metals missed by 0.4 eV per atom on average, and a compound carries its elements' errors in proportion.", "The states at the Fermi level are averaged over about 0.1 eV.", "The formation energy is relative to bcc Ba, fcc Au, tetragonal In and diamond Si.", "Our list of phases has no other structure of this formula, so none was compared."], "values": {"formation_energy_eV_per_atom": -0.559, "energy_above_hull_meV_per_atom": 58, "cohesive_energy_eV_per_atom": 3.73, "band_gap_eV": 0.0, "states_at_fermi_level_per_eV_per_atom": 0.34, "unenhanced_sommerfeld_coefficient_mJ_per_K2_per_mol_of_atoms": 0.8, "density_g_per_cm3": 10.62, "volume_Å3_per_atom": 25.0, "magnetic_order": "none", "formation_energy_with_spin_orbit_eV_per_atom": -0.559, "band_gap_with_spin_orbit_eV": 0.0, "states_at_fermi_level_with_spin_orbit_per_eV_per_atom": 0.34, "dimensions_of_bonding": 3, "is_polar": false, "nearest_neighbours_Å": {"Au–Si": 2.43, "Au–In": 2.73, "Ba–Au": 3.61}, "neighbours": {"Ba": "12 Au (6 at 3.61, 3 at 3.62 and 3 at 3.79 Å), 3 In at 4.03 Å, 1 Si at 4.07 Å and 3 Ba at 4.34 Å [3 more Si at 4.49 Å]", "Au": "1 Si at 2.43 Å, 1 In at 2.73 Å, 4 Au (2 at 2.94 and 2 at 2.99 Å) and 4 Ba (2 at 3.61, 1 at 3.62 and 1 at 3.79 Å)", "In": "6 Au at 2.73 Å and 6 Ba at 4.03 Å [icosahedron]", "Si": "6 Au at 2.43 Å"}, "lowest_mixture_of_other_formulas": [{"formula": "BaAu3Si", "space_group": "P4/nmm", "share_of_atoms": 0.5, "formation_energy_eV_per_atom": -0.612, "structure_is_from": "OQMD"}, {"formula": "BaAu5In2", "space_group": "Pnma", "share_of_atoms": 0.229, "formation_energy_eV_per_atom": -0.493, "structure_is_by_analogy": true}, {"formula": "BaAu2", "space_group": "P6/mmm", "share_of_atoms": 0.171, "formation_energy_eV_per_atom": -0.816, "structure_is_from": "the Materials Project"}, {"formula": "BaAu3In3", "space_group": "Pmmn", "share_of_atoms": 0.1, "formation_energy_eV_per_atom": -0.584, "structure_is_by_analogy": true}], "energy_above_that_mixture_meV_per_atom": 58}, "structure": {"cell": {"a": 6.785, "c": 18.81}, "sites": [["Ba", "6c", 0, 0, 0.2835], ["Au", "18h", 0.1445, 0.8555, 0.1134], ["In", "3a", 0, 0, 0], ["Si", "3b", 0, 0, 0.5]], "relaxed_in": "r²SCAN", "before_relaxation": {"source": "a calculated one from the Alexandria database", "space_group": "R-3m", "cell": {"a": 6.872, "c": 18.929}, "sites": [["Ba", "6c", 0, 0, 0.2828], ["Au", "18h", 0.1446, 0.8554, 0.1135], ["In", "3a", 0, 0, 0], ["Si", "3b", 0, 0, 0.5]]}}, "notes_on_the_results": {"notes": ["No lower state came from starting with parallel spins."]}, "run_times": {"relaxation_and_ground_state": ["The learned potential PET-MAD, first guess at the structure, which DFT may not use (10 atoms): 11 s on 4 vCPUs (AMD EPYC).", "r²SCAN single point, 5 runs (10 atoms): from 10 s (50 k-points, spin-polarised) to 20 s (432 k-points) on 4 vCPUs (AMD EPYC), summing to 71 s.", "r²SCAN relaxation (10 atoms, 196 k-points, 5 steps): 11 s on 16 vCPUs (AMD EPYC).", "r²SCAN single point with band energies (10 atoms, 6×6×6 k-mesh, bands at 111 k-points): 13 s on 16 vCPUs (AMD EPYC).", "r²SCAN single point with density of states (10 atoms, 108 k-points, 864-point k-mesh for the density of states): 12 s on 16 vCPUs (AMD EPYC).", "r²SCAN+SOC single point with density of states (10 atoms, 108 k-points, 864-point k-mesh for the density of states): 27 s on 16 vCPUs (AMD EPYC).", "Together these used 22 vCPU-minutes."]}}